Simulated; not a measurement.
{"formula": "SnCl2", "space_group": "Pnma", "property": "electronic permittivity and Born charges", "method": {"name": "HSE06 perturbation theory, with the ions held, on the structure from r²SCAN+rVV10", "program": "dft", "known_error": "In our tests of HSE06 on 19 crystals without moments, the electronic permittivity was typically 2% from the measured one, and at worst 35% too low."}, "notes": ["The indices and the reflectance, at normal incidence, hold well below the gap and above the vibrations, and the polarisability is by Clausius and Mossotti's relation. A single permittivity is a mean over directions, and the single index and the reflectance follow from the mean electronic permittivity. The principal indices are listed lowest first, and the birefringence is their spread.", "Tensors have x along a and y in the plane of a and b, and a Born tensor is that of the atom at its site's listed position, with a row for each direction of the field. An element's sites are numbered in the structure's order.", "The structure's stability wasn't tested in HSE06.", "The values leave out spin–orbit coupling.", "The remaining notes are on the crystal's structure and ground state.", "The gap of a halide in r²SCAN+rVV10 is typically 25 to 35% too narrow, by our tests."], "caution": "Some of these results are doubtful; see the notes after them.", "structure": {"cell": {"a": 7.827, "b": 4.316, "c": 9.304}, "sites": [["Sn", "4c", 0.2306, 0.25, 0.0708], ["Cl", "4c", 0.0226, 0.25, 0.8479], ["Cl", "4c", 0.1431, 0.25, 0.4222]], "relaxed_in": "r²SCAN+rVV10", "starting_structure": "a calculated one from the Materials Project"}, "values": {"electronic_permittivity": 4.56, "refractive_index": 2.13, "principal_refractive_indices": [2.029, 2.148, 2.221], "birefringence": 0.191, "reflectance_below_the_gap": 0.131, "electronic_polarisability_Å3_per_formula_unit": 10.2, "electronic_permittivity_tensor": [[4.62, 0, 0], [0, 4.93, 0], [0, 0, 4.12]], "born_charges_e": [{"site": "Sn", "mean": 3.5, "tensor": [[3.57, 0, 0.16], [0, 4.13, 0], [0, 0, 2.8]]}, {"site": "Cl1", "mean": -1.68, "tensor": [[-2.02, 0, -0.54], [0, -1.62, 0], [-0.23, 0, -1.4]]}, {"site": "Cl2", "mean": -1.82, "tensor": [[-1.55, 0, -0.52], [0, -2.5, 0], [-0.25, 0, -1.41]]}]}, "ground_state": {"method": "r²SCAN+rVV10", "program": "dft", "energy_above_hull_meV_per_atom": 0, "magnetic_order": "none"}, "notes_on_the_results": {"notes": ["Those differ slightly, which adds to the error of any difference between the runs, and can by itself fail a check.", "The field's k-mesh was a little too coarse. So HSE06's response is corrected by two thirds of the change that r²SCAN shows from that mesh to a converged one, since HSE06's electronic permittivity changed by about that share in our tests. Uncorrected, the mean electronic permittivity is 4.44.", "The remaining notes are on the crystal's structure and ground state.", "The crystal's relaxation began in space group P2_1/c with 24 atoms in the primitive cell, and ended within 0.03 Å of the higher symmetry of space group Pnma."]}, "run_times": {"this_property": ["HSE06 single point (12 atoms, 8 k-points): 9 s on 16 vCPUs (Intel Xeon).", "HSE06 DFPT permittivity and Born charges with their ground state (12 atoms, 8 k-points): 6.7 min on 16 vCPUs (Intel Xeon).", "r²SCAN DFPT permittivity and Born charges with their ground state (12 atoms, 8 k-points): 64 s on 4 vCPUs (Intel Xeon).", "r²SCAN DFPT permittivity and Born charges with their ground state (12 atoms, 36 k-points, further k-points of its own for the field's response): 31 s on 16 vCPUs (Intel Xeon).", "Together these used 2.0 vCPU-hours."]}}